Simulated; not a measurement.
{"fragment": "HCN", "formula": "CHN", "covered_by": "N*, 12 in the cell, or 8.2 a nm²", "face": "θ-CuAl₂(001)", "about": "Part of a network of reactions for the thermal atomic layer deposition of CuAl2 on itself. The slab was cut from the crystal at rev-vdW-DF2's lattice (a = 6.044, c = 4.870 Å), and is 7.1 Å thick, with its lowest 55% of atoms held and Al outermost. In rev-vdW-DF2 it had the lowest surface energy of 29 endings of 9 low-index faces that aren't polar, each in its smallest cell, at chemical potentials midway between those of the film's equilibria with its two neighbouring solids. In rev-vdW-DF2's tests of this slab with Cl, CO and an adatom, a finer k-mesh than the energies' moved an energy of adsorption by up to 0.07 eV (5.8%), a wider cell (where the site was the same) by 0.02 eV (1.8%), and more held layers by 0.10 eV (8.0%), where the percentages are of those energies' mean size. The film is taken to be this form of the crystal, though it may grow in another, or be amorphous.", "method": "Plane-wave PAW DFT in our DFT code. rev-vdW-DF2 made the structures and vibrations, from starts that learned potentials proposed, and r²SCAN+rVV10, optB88-vdW and RPBE are single points on those structures. optB88-vdW is close kin to rev-vdW-DF2, so their agreement shows little. RPBE has no dispersion, so it binds large fragments too weakly, to the slab and to each other. A star marks what is adsorbed. Energies are electronic, with no zero-point energy unless they say so. PET-MAD ran with D3 dispersion. The slab is Al64Cu24, with its lowest 48 atoms held, in a cell of 1.46 nm² by 22.5 Å, with a dipole correction. Its k-mesh is 3×3 for structures and 3×3 for energies, which are extrapolated from a Gaussian smearing of 0.2 eV. Each energy had a search for lower electronic states. rev-vdW-DF2's also tested for a magnet, and the other methods have spin only where it found one. In a bond or a structure the slab's atoms are marked (s) and the layer's (l), and z is from the slab's highest atom under the layer alone. Atoms count as bonded within 1.22 times the sum of their covalent radii plus 0.1 Å, and hollows of different stacking aren't told apart. Wavenumbers are with the slab held still, so by the reduced mass the stretch of a bond to one of its atoms is too low, by up to about half where that atom is much the lighter. The layer is held still too, so the stretch of a heavy atom's bond to one of its light atoms can be several times too low. The layer's copies are spectators, and whatever the equation names is added to them. Every structure has that same count, which stay whole on the slab but are arranged anew, and its energy is taken against the layer alone, as its own search arranged it, which needn't be the lowest way. What is added can squeeze the spectators into the rest of a small cell, which can cost more than on a wide face at this coverage. Only a metal atom that is added, bare or in a complex, may bond to spectators, and not if one of its ligands is their like. Any other bond to one counts as another species, and so as another step. Whether such a layer would form, or last at a process's temperature, isn't tested here.", "the_layer_alone_in_rev-vdW-DF2": {"copies_by_their_bonds": {"N to 3 Al": 8, "N to 3 Al and 1 Cu": 4}, "it_rebuilds_the_face": "It moves atoms of the slab by up to about 1.5 Å."}, "known_errors": ["Against 9 binding energies of H, O and small molecules on Ru, Rh and Ir, derived from measurements, the mean absolute error was 0.33 eV (29% of the mean size) in rev-vdW-DF2, 0.49 (43%) in r²SCAN+rVV10, 0.33 (29%) in optB88-vdW and 0.29 (25%) in RPBE. In rev-vdW-DF2, all of them were too strong. RPBE's error is mostly that of NH₃ and two alkanes, which it binds too weakly or not at all. In rev-vdW-DF2, 7 differences between them of over 0.2 eV (0.61 on average) were 25% off, and 100% had the right sign. So rev-vdW-DF2 missed our pass mark (0.2 eV and 25%, with differences under 50% off and 85% right in sign). Trends between faces are barely tested. No measured case had a halogen, a precursor or a large ligand, or was on Mo or a compound.", "That check is of clean faces. Among spectators only two values were checked, water's binding among O on Ru and CO's barrier to burning among O on Rh (with 0.44 of a layer, against the measured 0.5), and the mean absolute error was 0.18 eV (20% of the mean size) in rev-vdW-DF2, 0.33 (37%) in r²SCAN+rVV10, 0.18 (21%) in optB88-vdW and 0.27 (30%) in RPBE. These are too few for a pass.", "A lower arrangement may exist. A fragment that is no step's reactant has seldom had such a start.", "Of 161 random states and tops on covered faces, a search twice as long from another seed found one lower by over 0.1 eV for 29 (18%), by 1.12 eV at most, and only a higher one for 25. It found one for 1 of the 2 that had none.", "In 14 random cases with no spin in the narrower cells, VASP's r²SCAN+rVV10 gave the saddles' heights over their two ends within 0.008 eV of this program's on average (1.0% of their mean size), and 0.04 eV at worst."], "search": "The learned potential PET-MAD relaxed 120 starts, and then 64 changes to the lowest. Some were set aside, as two spectators came within bonding distance (5 starts); it bonded to a spectator (2 starts). Another learned potential relaxed the lowest again. DFT relaxed 5 of the proposed structures.", "reaction": "HCN(g) → HCN*", "its_energy_eV": {"covered": {"rev-vdW-DF2": -2.33, "r²SCAN+rVV10": -2.67, "optB88-vdW": -2.43, "RPBE": -1.44, "range": "1.23 eV, 55% of their mean size (0.34 eV without RPBE)", "signs": "agree"}, "clean": {"rev-vdW-DF2": -1.7, "r²SCAN+rVV10": -1.72, "optB88-vdW": -1.85, "RPBE": -1.1}}, "rise_from_the_clean_face_eV": {"rev-vdW-DF2": -0.62, "r²SCAN+rVV10": -0.95, "optB88-vdW": -0.59, "RPBE": -0.34, "range": "0.61 eV, 98% of their mean size (0.36 eV without RPBE)", "signs": "agree"}, "in_rev-vdW-DF2": {"bonded": "C to 1 Al; N to 2 Al", "bonded_on_the_clean_face": "C to 2 Al; N to 2 Al", "bonds_to_the_slab_Å": {"C1–Al(s)": [1.97], "N3–Al(s)": [1.86, 1.94]}, "own_bonds_Å": {"C1–H2": 1.11, "C1–N3": 1.32}, "bader_charge_e": -1.82, "bader_charges_e": {"C1": -0.07, "H2": 0.0, "N3": -1.76}, "work_function_eV": {"the_layer_alone": 4.26, "with_it": 4.09}, "to_the_nearest_spectators_Å": ["N3–N(l) 2.98", "N3–N(l) 3.00", "N3–N(l) 3.24"], "structure_Å": "C1 0.00 0.00 0.34; H2 -0.47 0.79 0.97; N3 -0.74 -1.05 0.04; Al(s) 1.65 0.32 -0.68; Al(s) 0.21 -2.38 -1.00; Al(s) -2.58 -0.80 -0.08; N(l) -0.41 -4.01 -0.26; N(l) -3.39 -2.46 -0.20; N(l) -3.39 0.81 0.09"}, "doubts": ["Some of these results are doubtful; see the notes after them."], "notes_on_the_results": {"doubts": ["HCN*, with the layer, moves an atom of the slab by about 1.74 Å, so it doesn't simply lie on the face as that was cut.", "HCN* on the clean face moves distant atoms of the slab by up to 0.57 Å, so its energy may include a change of the face itself."]}, "run_times": ["a search for a fragment's layers with the learned potential PET-MAD (112 atoms): 2,345 s on 16 vCPUs (AMD EPYC).", "anneals by molecular dynamics, and relaxations with a learned potential, and not DFT (100 atoms): 89 s on one shared H100.", "relaxations with a learned potential, and not DFT, 2 runs (100 to 103 atoms): 1 s each on one shared H100.", "rev-vdW-DF2 relaxation of a slab in our DFT code, 10 runs (100 to 103 atoms): 64 to 272 s each on 16 vCPUs (AMD EPYC, Intel Xeon).", "rev-vdW-DF2 single point on a slab in our DFT code, with a search for lower electronic states, 3 runs (100 to 103 atoms): 33 to 245 s each on 16 vCPUs (AMD EPYC).", "a search for a fragment's poses with the learned potential PET-MAD (91 atoms): 179 s on 16 vCPUs (AMD EPYC).", "a search for a fragment's poses among spectators with the learned potential PET-MAD (103 atoms): 810 s on 16 vCPUs (Intel Xeon).", "r²SCAN+rVV10 single point on a slab in our DFT code, with a search for lower electronic states, 2 runs (100 to 103 atoms): 102 to 152 s each on 16 vCPUs (AMD EPYC).", "optB88-vdW single point on a slab in our DFT code, with a search for lower electronic states, 2 runs (100 to 103 atoms): 43 to 46 s each on 16 vCPUs (AMD EPYC).", "RPBE single point on a slab in our DFT code, with a search for lower electronic states, 2 runs (100 to 103 atoms): 30 to 39 s each on 16 vCPUs (AMD EPYC).", "rev-vdW-DF2 force constants of an adsorbate by finite differences in our DFT code (103 atoms): 424 s on 16 vCPUs (AMD EPYC)."]}